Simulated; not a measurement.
{"formula": "C10H10N2O2S", "space_group": "Cc", "property": "band gap under pressure", "method": {"name": "r²SCAN+rVV10, from cells of slightly less and more volume with the shape and atoms relaxed, at 0 K", "program": "dft", "known_error": "In our tests of r²SCAN on nine mostly stiff crystals without moments, the gap's dE/d ln V was on average 1.0 eV from the measured one and its dE/dP 7 meV per GPa, though a soft crystal's error per GPa can be many times that."}, "notes": ["Its molecules, chains or layers are only weakly bound to one another, so the modulus, and any slope per GPa, is rough.", "The remaining notes are on the crystal's structure and ground state.", "In a crystal of molecules, the gap in r²SCAN+rVV10 was typically 35 to 45% narrower than by G₀W₀ in our tests."], "caution": "The crystal's structure or ground state is in some doubt; see the notes after the results.", "values": {"gap_slope_with_pressure_meV_per_GPa": -96.7, "gap_slope_with_log_volume_eV": 1.05, "least_direct_gap_slope_with_log_volume_eV": 1.05, "hydrostatic_bulk_modulus_GPa": 10.9}, "structure": {"cell": {"a": 8.557, "b": 13.447, "c": 9.479, "beta": 114.01}, "sites": [["C", "4a", 0, 0.0012, 0], ["C", "4a", 0.0404, 0.2585, 0.7913], ["C", "4a", 0.0523, 0.3236, 0.1744], ["C", "4a", 0.0638, 0.2849, 0.3157], ["C", "4a", 0.1583, 0.4002, 0.1682], ["C", "4a", 0.1841, 0.3197, 0.4556], ["C", "4a", 0.2799, 0.4336, 0.3085], ["C", "4a", 0.3069, 0.0063, 0.2452], ["C", "4a", 0.2963, 0.3935, 0.4513], ["C", "4a", 0.3722, 0.0977, 0.1931], ["H", "4a", -0.0234, 0.2263, 0.3154], ["H", "4a", 0.0759, 0.2136, 0.895], ["H", "4a", 0.1552, 0.2798, 0.7756], ["H", "4a", 0.1478, 0.4306, 0.0589], ["H", "4a", 0.1921, 0.2892, 0.564], ["H", "4a", 0.2397, 0.0276, 0.3166], ["H", "4a", 0.4152, 0.0393, 0.819], ["H", "4a", 0.4422, 0.4639, 0.7609], ["H", "4a", 0.4531, 0.2812, 0.1898], ["H", "4a", 0.4578, 0.2058, 0.5675], ["O", "4a", 0.3521, 0.1179, 0.0628], ["O", "4a", 0.4592, 0.1537, 0.3171], ["N", "4a", 0.4108, 0.5016, 0.3439], ["N", "4a", 0.4351, 0.4364, 0.5698], ["S", "4a", 0.1795, 0.0737, 0.5888]], "relaxed_in": "r²SCAN+rVV10", "starting_structure": "a measured one from the Crystallography Open Database"}, "ground_state": {"method": "r²SCAN+rVV10", "program": "dft", "energy_above_hull_meV_per_atom": 210, "band_gap_eV": 3.55, "magnetic_order": "none"}, "notes_on_the_results": {"notes": ["With 2% less and more volume (steps of 0.02 in ln V), and the shape and atoms relaxed, the pressure changes by +0.24 and −0.19 GPa, which is a bulk modulus of 10.9 GPa. Each 1% of volume changes a by 0.77%, b by 0.22% and c by 0.16%, and the angles too.", "The r²SCAN+rVV10 gap changes by −21 meV when squeezed and by +21 meV when stretched, so dE/d ln V is 1.05 eV and dE/dP is −96.7 meV per GPa.", "The gap stays direct, so the least direct gap has nearly the same slope.", "The remaining notes are on the crystal's structure and ground state.", "Its volume ends 8% smaller and its cell's a ends 8% shorter than in the measured structure from which it began. The calculation leaves out thermal and zero-point expansion."]}, "run_times": {"this_property": ["r²SCAN+rVV10 relaxation in a fixed cell, 9 runs (50 atoms, 84 k-points): from 17 s (1 step) to 1.9 min (7 steps) on 16 vCPUs, summing to 9.1 min.", "r²SCAN+rVV10 single point with band energies, 3 runs (50 atoms, 3×3×3 k-mesh, bands at 50 k-points): 15 to 32 s each on 16 vCPUs, summing to 68 s.", "Together these used 2.7 vCPU-hours."]}}